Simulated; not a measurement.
{"formula": "NaErS2", "space_group": "R-3m", "property": "point defect", "of": {"defect": "Er on Na's site"}, "method": {"name": "HSE06 supercell at one k-point, with the atoms held where r²SCAN left them after a search in PBEsol, and corrected for its size, with the 4f electrons of Er held in the core, as many as Er³⁺ has", "program": "VASP 6.6.1, with our DFT code for the band gap and the permittivities, and pydefect 0.10.1 for the correction", "known_error": "This sort of defect wasn't checked systematically, but donors' levels deeper than 0.1 eV were 0.3 eV from measured ones on average, and anion vacancies' 0.5 eV; any level at which the 4f shell of Er gains or loses an electron is missing, and so is any charge that needs one."}, "notes": ["Charges from +2 to 0 were calculated, in a supercell of 48 atoms whose images lie 10.5 Å apart. There, at one mean-value k-point, away from Γ, VASP relaxed nine defect structures with PBEsol, and then, with r²SCAN, the best at each charge that the defect held. A relaxation stops, often at its first step in the second functional, once it is predicted to gain under 4 meV more in the first or 8 meV in the second, and that gain is counted. One that runs out of steps may have up to 50 meV left. The size correction (after Kumagai and Oba) uses a static permittivity of 8.4 to 14.3 by axis.", "Only the nearest neighbours are listed, so longer bonds may be left out.", "The remaining notes are on the crystal's structure and ground state.", "Er is calculated as trivalent, with its 4f electrons held in the core, so their moment and levels are left out. Its PAW file is pslibrary's, regenerated with an added f projector that was set by agreement with VASP.", "The gap in r²SCAN is usually too narrow, but the 4f levels that are left out, above all Pr's and Tb's, can really lie inside a wide gap, and make the real one narrower still."], "caution": "Some of these results are doubtful; see the notes after them.", "structure": {"cell": {"a": 3.931, "c": 19.821}, "sites": [["Na", "3a", 0, 0, 0], ["Er", "3b", 0, 0, 0.5], ["S", "6c", 0, 0, 0.2421]], "relaxed_in": "r²SCAN", "starting_structure": "a measured one from the Crystallography Open Database"}, "values": {"host_band_gap_eV": 3.25, "stable_charges": [2, 1, 0], "further_charges_may_be_stable": true, "transition_levels": [{"charges": "+2/+1", "above_valence_band_eV": 3.05, "below_conduction_band_eV": 0.2, "kind": "shallow donor"}, {"charges": "+1/0", "above_valence_band_eV": 3.2, "below_conduction_band_eV": 0.05, "kind": "shallow donor"}]}, "ground_state": {"method": "r²SCAN", "program": "our DFT code", "energy_above_hull_meV_per_atom": 0, "magnetic_order_without_4f_moments": "none"}, "notes_on_the_results": {"notes": ["VASP then ran HSE06 on two of the defect's structures and on the perfect cell, with the atoms held. Those are the states that were stable in r²SCAN or might become so, and the hybrid hasn't tested any other charge. The valence-band top is the perfect cell's highest level, moved by r²SCAN's step from its k-point to the true top, and the gap of 3.3 eV is HSE06's by our DFT code. The 4f electrons of Er are held in the core, so any band edge, level or trapping that they would bring is left out.", "As the Fermi level rises through the gap, the defect's charge goes from +2 to +1, then 0. (+2/+1) is shallow: no deeper state of its electron was found, and a hydrogen-like model with a calculated band mass of 0.52 free-electron masses binds it by roughly 0.2 eV. (+1/0) is shallow: no deeper state of its electron was found, and a hydrogen-like model with a calculated band mass of 0.52 free-electron masses binds it by roughly 0.05 eV. No negative state was found to be stable in the gap.", "Counting from the valence-band top, the study from r²SCAN's energies, in the same gap, has (+2/+1) shallow, about 0.2 eV from the conduction-band bottom by a hydrogen-like model; (+1/0) shallow, about 0.05 eV from the conduction-band bottom by a hydrogen-like model.", "At a charge of +2, it has 6 S at 2.75 Å, where Na had 6 S at 2.90 Å.", "In HSE06 some of the charge is in a band at a charge of +1, so that state is left out.", "No run was made at a negative charge, since the search stops where PBEsol shows no level of the defect's own for more electrons, so such a state isn't ruled out.", "These further numbers aren't settled. A state at a charge of +1 isn't counted, since some of the charge is in a band. If it is counted, then by HSE06's own states, at +2 and +1, (+2/+1) lies 0.42 eV below the conduction-band bottom. The energy of so spread an electron depends on the cell. At its one k-point, the perfect crystal's lowest empty level lies 0.27 eV above the conduction-band bottom, and the electron gains up to 0.12 eV by exchange with itself.", "A shallow level's depth isn't the hybrid's own, since the model takes its mass and permittivity from the study in r²SCAN. HSE06 often makes so wide a gap too narrow, by a few tenths of an eV or, in the widest, by over 2 eV, so levels may lie further from one edge or both than is given, and one just inside the true gap may be missed.", "The remaining notes are on the crystal's structure and ground state.", "Learned potentials relaxed some other structures of this formula and put them higher, and DFT didn't calculate them, so one may still be lower."]}, "run_times": {"this_property": ["Our DFT code, r²SCAN single point (4 atoms, 108 k-points): 6 s on 4 vCPUs (Intel Xeon).", "Our DFT code, HSE06 single point with band energies (4 atoms, 108 k-points, bands at 1 k-point): 15 s on 16 vCPUs (Intel Xeon).", "Our DFT code, r²SCAN single point with band energies (4 atoms, 256 k-points, bands at 4 k-points): 7 s on 4 vCPUs (Intel Xeon).", "Our DFT code, r²SCAN DFPT Γ-point phonons, permittivity and Born charges with their ground state (4 atoms, 108 k-points, 256-point k-mesh for the field's response in a reduced basis, 400-point k-mesh for the sum of the electric susceptibility): 86 s on 4 vCPUs (AMD EPYC).", "pydefect, finite-size charge corrections, 8 runs: 2 to 3 s each on 4 vCPUs (AMD EPYC), summing to 19 s.", "Its runs, timed or not, include those on the perfect crystal, and the semilocal search for the defect's structures."]}}